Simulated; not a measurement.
{"formula": "Nd2Ti2O5S2", "space_group": "I4/mmm", "property": "point defect", "of": {"defect": "F on S's site"}, "method": {"name": "HSE06 supercell at one k-point, with the atoms held where r²SCAN left them after a search in PBEsol, and corrected for its size", "program": "VASP 6.6.1, with our DFT code for the band gap and the permittivities, and pydefect 0.10.1 for the correction"}, "notes": ["Charges from +1 to −1 were calculated, in a supercell of 99 atoms whose images lie 11.5 Å apart. There, at one mean-value k-point, away from Γ, VASP relaxed ten defect structures with PBEsol, and then, with r²SCAN, the best at each charge that the defect held. A relaxation stops, often at its first step in the second functional, once it is predicted to gain under 4 meV more in the first or 8 meV in the second, and that gain is counted. One that runs out of steps may have up to 50 meV left. The size correction (after Kumagai and Oba) uses a static permittivity of 24 to 117 by axis.", "Only the nearest neighbours are listed, so longer bonds may be left out.", "The remaining notes are on the crystal's structure and ground state.", "Nd is calculated as trivalent, with its 4f electrons held in the core, so their moment and levels are left out. Its PAW file is pslibrary's, regenerated with an added f projector that was set by agreement with VASP.", "The gap in r²SCAN is typically 20 to 30% too narrow, by our tests."], "caution": "Some of these results are doubtful; see the notes after them.", "structure": {"cell": {"a": 3.847, "c": 23.306}, "sites": [["Nd", "4e", 0, 0, 0.3349], ["Ti", "4e", 0, 0, 0.0769], ["O", "2a", 0, 0, 0], ["O", "8g", 0, 0.5, 0.0958], ["S", "4e", 0, 0, 0.2032]], "relaxed_in": "r²SCAN", "starting_structure": "a measured one from the Crystallography Open Database"}, "values": {"host_band_gap_eV": 2.03, "stable_charges": [1, 0], "transition_levels": [{"charges": "+1/0", "above_valence_band_eV": null, "below_conduction_band_eV": null}]}, "ground_state": {"method": "r²SCAN", "program": "our DFT code", "energy_above_hull_meV_per_atom": 0, "magnetic_order_without_4f_moments": "none"}, "notes_on_the_results": {"notes": ["VASP then ran HSE06 on two of the defect's structures and on the perfect cell, with the atoms held. Those are the states that were stable in r²SCAN or might become so, and the hybrid hasn't tested any other charge. The valence-band top is the perfect cell's highest level, moved by r²SCAN's step from its k-point to the true top, and the gap of 2.0 eV is HSE06's by our DFT code. The 4f electrons of Nd are held in the core, so any band edge, level or trapping that they would bring is left out.", "A carrier is widely spread in the hybrid. In so small a cell its exchange with itself and the size correction then make its level too deep, so that isn't settled.", "As the Fermi level rises through the gap, the defect's charge goes from +1 to 0. (+1/0) isn't settled, and came out 1.95 eV above the valence-band top and 0.08 eV below the conduction-band bottom. No negative state was found to be stable in the gap.", "Counting from the valence-band top, the study from r²SCAN's energies, in the same gap, has (+1/0) shallow, under 0.01 eV from the conduction-band bottom by a hydrogen-like model.", "At a charge of +1, it has 1 Ti at 2.49 Å, 4 Nd at 2.73 Å and 4 O at 2.75 Å, where S had 5 Nd at 2.86 to 3.07 Å, 1 Ti at 2.94 Å, 4 O at 3.16 Å and 4 S at 3.49 Å (of which 1 Nd is now 3.67 Å away and 4 S are now 3.72 Å away), and lies 0.5 Å off the site. At a charge of 0, with one unpaired electron, it has 1 Ti at 2.47 Å, 4 Nd at 2.73 Å and 4 O at 2.73 Å, where S had 5 Nd at 2.86 to 3.07 Å, 1 Ti at 2.94 Å, 4 O at 3.16 Å and 4 S at 3.49 Å (of which 1 Nd is now 3.71 Å away and 4 S are now 3.74 Å away), and lies 0.5 Å off the site.", "At a charge of 0 a carrier has a wide orbital, which in so small a cell gains up to 0.08 eV too much by exchange with itself, so it may be bound that much less.", "At a charge of −1 the extra electrons spread widely from each of the search's usual starting structures that settled in PBEsol, whose conduction band lies too low. So four distorted starting structures were relaxed again at a k-point where that band lies 0.41 eV higher. None gave a settled structure with those electrons localised in the gap. A DX centre isn't ruled out."], "on_the_method": {"known_error": "Twenty donors' levels were 0.13 eV from measured ones on average, but the eight deeper than 0.1 eV were 0.3 off and the worst 1.2."}}, "run_times": {"this_property": ["Our DFT code, r²SCAN single point (11 atoms, 49 k-points): 8 s on 4 vCPUs (Intel Xeon).", "Our DFT code, HSE06 single point with band energies (11 atoms, 147 k-points, bands at 2 k-points): 2.1 min on 16 vCPUs (Intel Xeon).", "Our DFT code, r²SCAN single point with band energies (11 atoms, 144 k-points, bands at 4 k-points): 9 s on 4 vCPUs (Intel Xeon).", "Our DFT code, r²SCAN DFPT Γ-point phonons, permittivity and Born charges with their ground state (11 atoms, 128 k-points, 512-point k-mesh for the field's response in a reduced basis, 1,536-point k-mesh for the sum of the electric susceptibility): 11 min on 16 vCPUs (AMD EPYC).", "pydefect, finite-size charge corrections, 11 runs: 2 to 4 s each on 4 vCPUs, summing to 29 s.", "Its runs, timed or not, include those on the perfect crystal, and the semilocal search for the defect's structures."]}}